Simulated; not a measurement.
{"material": "amorphous Zr₀.₈Er₀.₂O₁.₉ on monolayer MoS₂", "family": "amorphous insulators on monolayer channels", "design": {"channel": "MoS2", "host": "Zr", "guest": "Er", "share": 0.2, "nitrogen": 0}, "what": "one periodic stack of amorphous Zr₀.₈Er₀.₂O₁.₉ and monolayer MoS₂, with two interfaces", "formula": "Er8Mo12Zr32H8O80S24", "method": "A stack is periodic, with one perfect trigonal prismatic sheet of 12 formula units between the two faces of a film of the insulator. The film was melted and quenched alone by the learned potential PET-MAD, with every mass set to 25 u, and four hydrogens on each face, which extra anions balance (two H₂O in an oxide). Restraints kept it within 21 Å, the anions apart, and each hydrogen on an anion near its face. That potential, with D3's dispersion, laid the sheet on the film and set the stack's height. Then r²SCAN+rVV10 relaxed its atoms for up to about eight steps at Γ, and r²SCAN at one other k-point lined up the sheet and the film's middle by the potentials at their atoms. The insulator's edges are medians over 6 cells of the glass alone, which PET-MAD quenched and r²SCAN relaxed. They are from PBE0 with 1/ε∞ of exact exchange, in one snapshot of PET-MAD's zero-point and 300 K vibrations. The sheet is cut from the 2H crystal, as r²SCAN+rVV10 relaxes that. Its edges are the free sheet's in HSE06, each moved as spin–orbit coupling moves r²SCAN's. The code is our DFT code, but for the crystal, the spin–orbit shifts and the glass's ε∞, which are VASP's.", "check_against_measurements": {"summary": "This method failed its check, against 20 barriers for holes by photoemission on MoS₂ and WS₂ of one or more layers. A change of insulator was 1.31 eV off (root mean square), where 0.5 was allowed and predicting no change gives 1.28. The values were 1.0 eV off, and the worst, one each of TiO₂ and ZnO, 2.5 eV. Three changes of channel on silica were 0.95 eV off, against 0.57. Six conduction edges by internal photoemission were from 0.4 eV too low to 1.4 eV too high. These figures are from before hydrogen was tethered to the anions in the melt. The channel's gap, which the barrier for electrons subtracts, is unchecked, as are the density, the permittivity and the bonds.", "properties": {}}, "known_limit": "Where our DFT code holds a lanthanide's 4f shell in the core, it uses pslibrary's PAW files with an added f projector. That projector was set by agreement with VASP, so a repeat in VASP isn't wholly independent.", "caveats": ["The barriers rest on the dipoles of the film's faces, which the potential and the assumed amount of hydrogen set, and the standard errors leave that out. The potential feels no long-range field, and nothing keeps a film unpolarised. So a stack's barriers are for the film's middle, between faces whose own can differ by 2 eV. An insulator that is grown on a sheet may meet it quite differently, and its screening of the sheet's gap isn't included.", "A stack has a gap if r²SCAN gives it over 0.3 eV at its one k-point. The others are averaged in, and the mean is unsound if they are the majority.", "The learned potential treated Er as Y. DFT has Er with its 4f shell in the core, so the edges leave out any 4f levels.", "By our own rule, a cell is partly crystallised if its cations' strongest Bragg peak is over half a perfect crystal's. Glassy ones have 0.15 to 0.4 of it, and some lie between.", "The hybrid's gaps of these glasses can miss those of real films by about 2 eV either way. Silica's is 9.9 eV against a measured 8.9 (Afanas'ev and Stesmans, 2000).", "The quick quench leaves defects in some films, such as molecules of water, or silicon with under four anions."], "against_photoemission": "This very pair wasn't compared. In the check's ZrO₂ on monolayer MoS₂, the barrier for holes is 1.51 eV below one group's measured value. In the check's ZrO₂ on multilayer MoS₂, the barrier for holes is 0.23 eV above one group's measured value. Those two groups' measurements conflict by about 1.7 eV, once the calculated change with thickness is allowed for. This design may miss by another amount.", "this_stack": {"electron_barrier_ev": 2.372, "hole_barrier_ev": 1.132, "r2scan_gap_at_one_k_point_ev": 1.986}, "mean_of_all_stacks": {"electron_barrier_ev": 2.247, "hole_barrier_ev": 1.257, "percent_with_a_gap": 100.0}, "partly_crystallised": false, "strongest_bragg_peak_of_the_cations": 0.36, "closest_pair_across_without_hydrogen": {"atoms": "S–O", "angstrom": 2.92}, "hydrogens_on_no_anion": 0, "oxygens_with_two_or_more_hydrogens": 1, "quench_ps": 14.4, "structure_from_learned_potential": {"lattice_angstrom": [[11.0, 0.0, 0.0], [-5.5, 9.526, 0.0], [0.0, 0.0, 24.121]], "sites_fractional": [["Mo", 0.173, 0.6735, 0.0589], ["S", 0.8398, 0.3383, 0.9942], ["S", 0.8404, 0.3404, 0.1233], ["Mo", 0.3387, 0.0048, 0.0589], ["S", 0.007, 0.6726, 0.9939], ["S", 0.0058, 0.6723, 0.123], ["Mo", 0.1746, 0.1711, 0.0588], ["S", 0.8407, 0.8394, 0.9934], ["S", 0.8388, 0.8363, 0.1228], ["Mo", 0.339, 0.5047, 0.0584], ["S", 0.0057, 0.1698, 0.9956], ["S", 0.0079, 0.1736, 0.1219], ["Mo", 0.5052, 0.8395, 0.0591], ["S", 0.1741, 0.5081, 0.9945], ["S", 0.1736, 0.5067, 0.1231], ["Mo", 0.5064, 0.3383, 0.0582], ["S", 0.1734, 0.0053, 0.994], ["S", 0.1725, 0.0048, 0.1232], ["Mo", 0.6749, 0.6716, 0.0572], ["S", 0.3388, 0.3385, 0.994], ["S", 0.3405, 0.339, 0.1229], ["Mo", 0.838, 0.0033, 0.0589], ["S", 0.5063, 0.6737, 0.9943], ["S", 0.5094, 0.6715, 0.1213], ["Mo", 0.6738, 0.1728, 0.0594], ["S", 0.3391, 0.8393, 0.9943], ["S", 0.3385, 0.8392, 0.1237], ["Mo", 0.8405, 0.5053, 0.0582], ["S", 0.5072, 0.1705, 0.9949], ["S", 0.5063, 0.1728, 0.1232], ["Mo", 0.0069, 0.8388, 0.0585], ["S", 0.6734, 0.5042, 0.9931], ["S", 0.6738, 0.5055, 0.1222], ["Mo", 0.0064, 0.3402, 0.0586], ["S", 0.6719, 0.0058, 0.995], ["S", 0.6722, 0.005, 0.1239], ["O", 0.6469, 0.6319, 0.2743], ["Er", 0.2498, 0.1425, 0.8258], ["O", 0.5573, 0.9149, 0.5792], ["O", 0.4334, 0.8702, 0.6981], ["O", 0.0274, 0.5263, 0.383], ["O", 0.0393, 0.0991, 0.8251], ["O", 0.8381, 0.9986, 0.566], ["O", 0.8802, 0.6782, 0.7236], ["O", 0.1575, 0.0947, 0.3226], ["O", 0.7551, 0.479, 0.8424], ["Zr", 0.0226, 0.7289, 0.6632], ["O", 0.4645, 0.3707, 0.3637], ["Er", 0.3172, 0.0015, 0.6888], ["O", 0.2808, 0.4474, 0.4401], ["Zr", 0.5267, 0.9822, 0.3889], ["O", 0.624, 0.754, 0.5184], ["O", 0.2566, 0.9567, 0.8509], ["O", 0.6885, 0.8862, 0.667], ["O", 0.9668, 0.6662, 0.5811], ["Er", 0.3735, 0.3872, 0.7177], ["O", 0.4523, 0.0645, 0.3156], ["O", 0.534, 0.8735, 0.3155], ["O", 0.3044, 0.6261, 0.7679], ["Zr", 0.6924, 0.9653, 0.5016], ["Zr", 0.7914, 0.8346, 0.4093], ["O", 0.0983, 0.0441, 0.5161], ["O", 0.5087, 0.9348, 0.8097], ["Zr", 0.2744, 0.6683, 0.6916], ["Zr", 0.2212, 0.4254, 0.5971], ["O", 0.1856, 0.4248, 0.6799], ["Zr", 0.5495, 0.7292, 0.6065], ["O", 0.6103, 0.6492, 0.8778], ["O", 0.0321, 0.3788, 0.7863], ["O", 0.8004, 0.3734, 0.7277], ["O", 0.8555, 0.7353, 0.4733], ["O", 0.6766, 0.1858, 0.4057], ["O", 0.3831, 0.0698, 0.4077], ["O", 0.4495, 0.275, 0.8771], ["O", 0.5751, 0.4678, 0.4993], ["O", 0.3242, 0.6482, 0.6047], ["O", 0.2822, 0.5472, 0.3455], ["O", 0.5481, 0.3995, 0.6596], ["Zr", 0.7802, 0.6148, 0.5435], ["O", 0.2316, 0.1954, 0.4317], ["Zr", 0.2286, 0.015, 0.4701], ["O", 0.8197, 0.1319, 0.7559], ["O", 0.6358, 0.1136, 0.6779], ["Zr", 0.2204, 0.6037, 0.4249], ["O", 0.4199, 0.5017, 0.5626], ["Zr", 0.6568, 0.5476, 0.3427], ["O", 0.2793, 0.2707, 0.6187], ["O", 0.8284, 0.4819, 0.4849], ["Er", 0.5564, 0.2922, 0.4321], ["O", 0.2768, 0.9127, 0.5309], ["O", 0.4707, 0.6134, 0.6765], ["O", 0.2071, 0.8098, 0.2911], ["O", 0.4353, 0.1896, 0.5119], ["Zr", 0.6769, 0.3121, 0.6624], ["Zr", 0.9086, 0.1626, 0.8338], ["O", 0.7558, 0.4459, 0.3784], ["O", 0.8541, 0.3119, 0.6272], ["O", 0.5754, 0.5064, 0.7621], ["Er", 0.6684, 0.8315, 0.2612], ["O", 0.7096, 0.675, 0.61], ["O", 0.8791, 0.0163, 0.4555], ["Zr", 0.7698, 0.0823, 0.6231], ["Zr", 0.4752, 0.5794, 0.4791], ["O", 0.3308, 0.1707, 0.741], ["Zr", 0.9369, 0.6354, 0.4227], ["O", 0.7479, 0.2395, 0.8625], ["Zr", 0.4733, 0.3398, 0.5793], ["O", 0.6349, 0.8867, 0.4203], ["Zr", 0.967, 0.3286, 0.7075], ["O", 0.7534, 0.9943, 0.8742], ["O", 0.0773, 0.4884, 0.5649], ["O", 0.4285, 0.7093, 0.2336], ["O", 0.8519, 0.712, 0.364], ["O", 0.0972, 0.9379, 0.6579], ["O", 0.0904, 0.2658, 0.5481], ["O", 0.9388, 0.3037, 0.4674], ["O", 0.1056, 0.6662, 0.4741], ["O", 0.6007, 0.6372, 0.4055], ["Er", 0.9302, 0.5528, 0.7853], ["O", 0.654, 0.8115, 0.7763], ["Zr", 0.2213, 0.5049, 0.8352], ["O", 0.3714, 0.6979, 0.8714], ["Zr", 0.2641, 0.3387, 0.3636], ["Zr", 0.2829, 0.8125, 0.8195], ["Zr", 0.9749, 0.125, 0.3066], ["O", 0.1101, 0.8734, 0.4095], ["O", 0.5239, 0.9906, 0.4766], ["O", 0.0508, 0.5604, 0.6944], ["Zr", 0.6194, 0.9604, 0.7388], ["O", 0.7023, 0.403, 0.5793], ["Zr", 0.2349, 0.9696, 0.3408], ["O", 0.3278, 0.7938, 0.3872], ["Zr", 0.3299, 0.7264, 0.3042], ["Er", 0.0591, 0.0739, 0.6032], ["O", 0.1731, 0.3145, 0.2793], ["Zr", 0.0629, 0.1946, 0.4702], ["Zr", 0.4799, 0.0436, 0.5516], ["O", 0.8749, 0.0211, 0.2326], ["O", 0.8614, 0.2208, 0.3129], ["O", 0.3392, 0.6674, 0.4962], ["O", 0.8278, 0.9344, 0.3344], ["Zr", 0.8785, 0.3161, 0.384], ["Zr", 0.1987, 0.7005, 0.5529], ["O", 0.7179, 0.1574, 0.545], ["O", 0.1924, 0.8062, 0.7418], ["O", 0.9617, 0.163, 0.6595], ["Er", 0.6905, 0.691, 0.7117], ["O", 0.0475, 0.2481, 0.3821], ["O", 0.1124, 0.6261, 0.8402], ["O", 0.463, 0.152, 0.6175], ["Zr", 0.588, 0.8117, 0.8546], ["O", 0.0617, 0.3365, 0.8859], ["O", 0.3237, 0.3927, 0.8151], ["O", 0.221, 0.7915, 0.6312], ["Zr", 0.8752, 0.3689, 0.5388], ["Zr", 0.5753, 0.4756, 0.8419], ["H", 0.4769, 0.0459, 0.2795], ["H", 0.2205, 0.2876, 0.2524], ["H", 0.8983, 0.0648, 0.1964], ["H", 0.3905, 0.6346, 0.2068], ["H", 0.0786, 0.3108, 0.9219], ["H", 0.7452, 0.3282, 0.8555], ["H", 0.4842, 0.2278, 0.9003], ["H", 0.6567, 0.1607, 0.8537]]}, "structure_after_r2scan": {"lattice_angstrom": [[11.0, 0.0, 0.0], [-5.5, 9.526, 0.0], [0.0, 0.0, 24.121]], "sites_fractional": [["Mo", 0.2551, 0.7527, 0.0576], ["S", 0.9231, 0.4196, 0.9932], ["S", 0.9216, 0.4214, 0.1234], ["Mo", 0.4223, 0.0862, 0.058], ["S", 0.0891, 0.7532, 0.9923], ["S", 0.0887, 0.7529, 0.1223], ["Mo", 0.2574, 0.253, 0.06], ["S", 0.9227, 0.9207, 0.9925], ["S", 0.9222, 0.9164, 0.1221], ["Mo", 0.4216, 0.5868, 0.0587], ["S", 0.0905, 0.2513, 0.9971], ["S", 0.0881, 0.2515, 0.1244], ["Mo", 0.5889, 0.9209, 0.058], ["S", 0.2535, 0.5837, 0.9938], ["S", 0.2541, 0.5869, 0.1229], ["Mo", 0.5888, 0.4207, 0.0581], ["S", 0.2562, 0.088, 0.9935], ["S", 0.2558, 0.0841, 0.1234], ["Mo", 0.756, 0.7532, 0.0568], ["S", 0.4208, 0.42, 0.994], ["S", 0.424, 0.4216, 0.124], ["Mo", 0.921, 0.0844, 0.0591], ["S", 0.5871, 0.754, 0.9931], ["S", 0.5921, 0.7551, 0.1226], ["Mo", 0.7563, 0.2548, 0.0584], ["S", 0.4222, 0.9198, 0.9927], ["S", 0.4214, 0.9192, 0.1227], ["Mo", 0.9223, 0.5866, 0.0575], ["S", 0.5895, 0.2537, 0.9934], ["S", 0.5885, 0.2538, 0.1228], ["Mo", 0.0893, 0.9195, 0.0575], ["S", 0.7552, 0.5857, 0.9923], ["S", 0.7563, 0.5876, 0.1221], ["Mo", 0.0878, 0.4193, 0.0593], ["S", 0.7569, 0.0885, 0.9939], ["S", 0.7541, 0.0875, 0.1227], ["O", 0.626, 0.6091, 0.2761], ["Er", 0.2253, 0.1234, 0.8215], ["O", 0.5354, 0.8915, 0.58], ["O", 0.405, 0.8531, 0.7012], ["O", 0.0047, 0.5047, 0.3829], ["O", 0.0163, 0.0808, 0.8246], ["O", 0.8168, 0.9732, 0.5669], ["O", 0.8535, 0.6541, 0.7237], ["O", 0.1401, 0.0775, 0.3237], ["O", 0.7316, 0.4547, 0.8396], ["Zr", 0.9975, 0.7081, 0.6639], ["O", 0.4428, 0.3479, 0.3666], ["Er", 0.2883, 0.9793, 0.6874], ["O", 0.2557, 0.4206, 0.4408], ["Zr", 0.5043, 0.9593, 0.3904], ["O", 0.6, 0.7292, 0.5181], ["O", 0.2411, 0.9441, 0.8458], ["O", 0.6621, 0.8612, 0.6674], ["O", 0.9418, 0.6411, 0.5817], ["Er", 0.3497, 0.365, 0.7158], ["O", 0.434, 0.0419, 0.317], ["O", 0.5138, 0.8521, 0.3163], ["O", 0.2797, 0.6093, 0.7668], ["Zr", 0.6704, 0.9409, 0.502], ["Zr", 0.7718, 0.8119, 0.4107], ["O", 0.079, 0.0254, 0.5178], ["O", 0.489, 0.9134, 0.8107], ["Zr", 0.2487, 0.6486, 0.6904], ["Zr", 0.1977, 0.4034, 0.5976], ["O", 0.1625, 0.4032, 0.6804], ["Zr", 0.5262, 0.7047, 0.6064], ["O", 0.5837, 0.6212, 0.877], ["O", 0.0026, 0.3627, 0.7862], ["O", 0.7752, 0.3516, 0.7273], ["O", 0.8342, 0.7137, 0.4746], ["O", 0.6518, 0.164, 0.4087], ["O", 0.361, 0.0482, 0.4085], ["O", 0.421, 0.2512, 0.874], ["O", 0.5508, 0.4414, 0.4988], ["O", 0.3016, 0.627, 0.6046], ["O", 0.2612, 0.524, 0.3459], ["O", 0.521, 0.3736, 0.6592], ["Zr", 0.7564, 0.5907, 0.544], ["O", 0.2077, 0.171, 0.4321], ["Zr", 0.2063, 0.9935, 0.4711], ["O", 0.796, 0.1105, 0.7564], ["O", 0.6149, 0.0904, 0.6773], ["Zr", 0.1974, 0.5792, 0.4248], ["O", 0.3961, 0.4775, 0.5625], ["Zr", 0.6354, 0.5232, 0.3442], ["O", 0.2537, 0.2475, 0.619], ["O", 0.8087, 0.462, 0.4866], ["Er", 0.5316, 0.2683, 0.4331], ["O", 0.2561, 0.89, 0.5306], ["O", 0.4471, 0.5892, 0.6762], ["O", 0.1912, 0.7912, 0.291], ["O", 0.4148, 0.1656, 0.5121], ["Zr", 0.6517, 0.2881, 0.6625], ["Zr", 0.8834, 0.1417, 0.834], ["O", 0.7328, 0.4213, 0.3813], ["O", 0.8317, 0.2888, 0.6274], ["O", 0.5487, 0.4839, 0.7598], ["Er", 0.6481, 0.8076, 0.2661], ["O", 0.6867, 0.6513, 0.6112], ["O", 0.8592, 0.9944, 0.4567], ["Zr", 0.7475, 0.058, 0.6231], ["Zr", 0.4512, 0.5533, 0.4789], ["O", 0.3039, 0.1492, 0.7384], ["Zr", 0.9161, 0.6135, 0.4239], ["O", 0.7233, 0.2163, 0.8638], ["Zr", 0.4478, 0.3141, 0.5795], ["O", 0.6172, 0.8679, 0.4199], ["Zr", 0.9429, 0.3068, 0.7069], ["O", 0.7314, 0.9704, 0.875], ["O", 0.0552, 0.4668, 0.5652], ["O", 0.4171, 0.6834, 0.2354], ["O", 0.8299, 0.6877, 0.3652], ["O", 0.0748, 0.9178, 0.6561], ["O", 0.0637, 0.2432, 0.5492], ["O", 0.9176, 0.2839, 0.4678], ["O", 0.0855, 0.6453, 0.474], ["O", 0.5802, 0.6169, 0.406], ["Er", 0.9083, 0.5304, 0.7833], ["O", 0.6295, 0.7873, 0.7757], ["Zr", 0.1972, 0.4847, 0.8331], ["O", 0.348, 0.6749, 0.87], ["Zr", 0.2408, 0.3118, 0.3639], ["Zr", 0.2609, 0.7932, 0.8161], ["Zr", 0.95, 0.1048, 0.3078], ["O", 0.088, 0.8527, 0.4098], ["O", 0.4997, 0.9623, 0.4777], ["O", 0.0258, 0.5381, 0.6935], ["Zr", 0.5953, 0.9387, 0.7387], ["O", 0.6768, 0.3776, 0.5797], ["Zr", 0.2147, 0.9484, 0.3414], ["O", 0.3053, 0.7702, 0.387], ["Zr", 0.3103, 0.7033, 0.3044], ["Er", 0.0365, 0.0544, 0.6035], ["O", 0.1477, 0.2904, 0.2794], ["Zr", 0.0413, 0.1739, 0.4711], ["Zr", 0.4582, 0.0198, 0.5525], ["O", 0.8406, 0.9998, 0.2338], ["O", 0.8343, 0.1967, 0.3147], ["O", 0.3166, 0.6424, 0.4957], ["O", 0.8095, 0.9104, 0.3348], ["Zr", 0.8526, 0.295, 0.3857], ["Zr", 0.1757, 0.6785, 0.5529], ["O", 0.696, 0.133, 0.5451], ["O", 0.1614, 0.7839, 0.7394], ["O", 0.9388, 0.1392, 0.6598], ["Er", 0.6656, 0.6682, 0.7114], ["O", 0.024, 0.2246, 0.3825], ["O", 0.0903, 0.6098, 0.8386], ["O", 0.4359, 0.1253, 0.6187], ["Zr", 0.5653, 0.7875, 0.8542], ["O", 0.0406, 0.3169, 0.8852], ["O", 0.295, 0.3687, 0.8111], ["O", 0.1971, 0.771, 0.6308], ["Zr", 0.8527, 0.3462, 0.54], ["Zr", 0.5522, 0.4515, 0.8392], ["H", 0.4563, 0.0187, 0.2813], ["H", 0.1926, 0.2568, 0.2542], ["H", 0.8423, 0.0507, 0.2009], ["H", 0.3872, 0.5983, 0.2147], ["H", 0.0743, 0.2799, 0.914], ["H", 0.7215, 0.3048, 0.8551], ["H", 0.4567, 0.1969, 0.8918], ["H", 0.6329, 0.1367, 0.8541]]}, "definitions": "The barrier for holes is the channel's valence edge less the insulator's, and that for electrons is the insulator's conduction edge less the channel's. By our own rule, the glass's valence edge passes over one filled level for every 20 anions, which in oxides usually puts it 0.2 to 0.7 eV under the highest, and with nitrogen can put it further. Its conduction edge passes over up to as many empty levels that are spread over fewer than ten atoms.", "run_times": ["r²SCAN and HSE06 on the channel in our DFT code, 2 runs (3 to 12 atoms): 8 to 30 s each on 16 vCPUs (AMD EPYC, Intel Xeon).", "melt, quench and vibrations of the glass with PET-MAD, 6 runs (87 atoms): 1,726 to 1,826 s each on 4 vCPUs (AMD EPYC).", "r²SCAN relaxation of the glass in our DFT code, 6 runs (87 atoms): 86 to 186 s each on 16 vCPUs (AMD EPYC).", "levels of the glass in our DFT code, once with HSE06 and twice with dielectric-dependent PBE0, 6 runs (87 atoms): 162 to 444 s each on 16 vCPUs (AMD EPYC, Intel Xeon).", "melt and quench of the film with PET-MAD, 16 runs (128 atoms): 2,053 to 2,733 s each on 4 vCPUs (AMD EPYC).", "relaxation of the sheet on the film with PET-MAD and D3, 16 runs (164 atoms): 289 to 742 s each on 4 vCPUs (AMD EPYC, Intel Xeon).", "r²SCAN+rVV10 relaxation of the stack in our DFT code, 16 runs (164 atoms): 76 to 183 s each on 16 vCPUs (AMD EPYC, Intel Xeon)."]}